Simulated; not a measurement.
{"formula": "Cs(NH3)OH", "space_group": "P2_1/c", "property": "electric field gradients and quadrupole couplings", "method": {"name": "r²SCAN+rVV10", "program": "dft", "known_error": "In our tests on 74 crystals, 83 quadrupole couplings of various elements lay typically 10% from the measured ones, and within 25% four times in five, though small ones can be far off."}, "notes": ["The gradients are for atoms at rest. Vzz is the tensor's principal value of largest size. A coupling is the size of eQVzz/h, for the isotope's tabulated quadrupole moment Q (Stone, IAEA, INDC(NDS)-0833, 2021). A site's number counts its element's sites in the structure's order.", "Our tests had no ²H, and no ¹⁴N in a molecule. Where water or a CH₃, NH₃ or NH₄ group turns, a measured coupling is an average, and can be far smaller.", "The remaining notes are on the crystal's structure and ground state.", "The gap in r²SCAN+rVV10 is typically 20 to 30% too narrow, by our tests."], "values": {"sites": {"Cs1": {"Vzz_1e21_V_per_m2": 4.89, "asymmetry": 0.32, "isotope": "133Cs", "quadrupole_coupling_size_MHz": 0.405, "highest_NQR_line_MHz": 0.086}, "Cs2": {"Vzz_1e21_V_per_m2": 5.68, "asymmetry": 0.53, "isotope": "133Cs", "quadrupole_coupling_size_MHz": 0.471, "highest_NQR_line_MHz": 0.098}, "O1": {"Vzz_1e21_V_per_m2": 11.7, "asymmetry": 0.05, "isotope": "17O", "quadrupole_coupling_size_MHz": 7.27, "highest_NQR_line_MHz": 2.18}, "O2": {"Vzz_1e21_V_per_m2": 12.0, "asymmetry": 0.06, "isotope": "17O", "quadrupole_coupling_size_MHz": 7.44, "highest_NQR_line_MHz": 2.23}, "N1": {"Vzz_1e21_V_per_m2": -6.33, "asymmetry": 0.06, "Vzz_axis": "at 68° to the line to its nearest atom, an H", "isotope": "14N", "quadrupole_coupling_size_MHz": 3.13, "highest_NQR_line_MHz": 2.39}, "N2": {"Vzz_1e21_V_per_m2": -6.57, "asymmetry": 0.1, "Vzz_axis": "at 68° to the line to its nearest atom, an H", "isotope": "14N", "quadrupole_coupling_size_MHz": 3.25, "highest_NQR_line_MHz": 2.52}, "H1": {"Vzz_1e21_V_per_m2": 3.16, "asymmetry": 0.1, "isotope": "2H", "quadrupole_coupling_size_MHz": 0.219, "highest_NQR_line_MHz": 0.17}, "H2": {"Vzz_1e21_V_per_m2": 3.99, "asymmetry": 0.02, "isotope": "2H", "quadrupole_coupling_size_MHz": 0.276, "highest_NQR_line_MHz": 0.208}, "H3": {"Vzz_1e21_V_per_m2": 2.79, "asymmetry": 0.14, "isotope": "2H", "quadrupole_coupling_size_MHz": 0.193, "highest_NQR_line_MHz": 0.151}, "H4": {"Vzz_1e21_V_per_m2": 2.79, "asymmetry": 0.14, "isotope": "2H", "quadrupole_coupling_size_MHz": 0.193, "highest_NQR_line_MHz": 0.151}, "H5": {"Vzz_1e21_V_per_m2": 3.13, "asymmetry": 0.12, "isotope": "2H", "quadrupole_coupling_size_MHz": 0.216, "highest_NQR_line_MHz": 0.169}, "H6": {"Vzz_1e21_V_per_m2": 4.09, "asymmetry": 0.01, "isotope": "2H", "quadrupole_coupling_size_MHz": 0.283, "highest_NQR_line_MHz": 0.212}, "H7": {"Vzz_1e21_V_per_m2": 3.02, "asymmetry": 0.13, "isotope": "2H", "quadrupole_coupling_size_MHz": 0.209, "highest_NQR_line_MHz": 0.163}, "H8": {"Vzz_1e21_V_per_m2": 2.84, "asymmetry": 0.1, "isotope": "2H", "quadrupole_coupling_size_MHz": 0.196, "highest_NQR_line_MHz": 0.152}}}, "structure": {"cell": {"a": 4.357, "b": 18.19, "c": 7.945, "beta": 90.07}, "sites": [["Cs", "4e", 0.241, 0.2162, 0.4367], ["Cs", "4e", 0.247, 0.0639, 0.8338], ["O", "4e", 0.2819, 0.0492, 0.2339], ["O", "4e", 0.2728, 0.6962, 0.7447], ["N", "4e", 0.2193, 0.6553, 0.3897], ["N", "4e", 0.245, 0.5707, 0.0065], ["H", "4e", 0.0532, 0.5624, 0.0789], ["H", "4e", 0.1316, 0.0852, 0.197], ["H", "4e", 0.2508, 0.7064, 0.3354], ["H", "4e", 0.2521, 0.6634, 0.5172], ["H", "4e", 0.256, 0.5269, 0.9254], ["H", "4e", 0.2587, 0.6585, 0.8308], ["H", "4e", 0.3876, 0.6205, 0.3462], ["H", "4e", 0.426, 0.5658, 0.0897]], "relaxed_in": "r²SCAN+rVV10", "starting_structure": "a calculated one from the Materials Project"}, "ground_state": {"method": "r²SCAN+rVV10", "program": "dft", "energy_above_hull_meV_per_atom": 0, "magnetic_order": "none"}, "notes_on_the_results": {"notes": ["By Löwdin's projections, N1's p orbital along the axis of Vzz holds 1.71 electrons, and the two across it 1.33 each on average; N2's p orbital along the axis of Vzz holds 1.71 electrons, and the two across it 1.33 each on average. These counts move charge from anions to cations, so they compare only between sites with like neighbours, and to about 0.03 electron. In our tests such counts followed large changes of a gradient, but not always those of about 10%."]}, "run_times": {"this_property": ["r²SCAN+rVV10 single point with electric field gradients (56 atoms, 72 k-points): 19 s on 16 vCPUs (AMD EPYC).", "r²SCAN+rVV10 single point (56 atoms, 72 k-points): 39 s on 16 vCPUs (AMD EPYC).", "Together these used 15 vCPU-minutes."]}}